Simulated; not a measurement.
{"formula": "PdP2O6", "space_group": "C2/c", "property": "Seebeck coefficient against doping and temperature", "of": {"carriers": "holes"}, "method": {"name": "Boltzmann equation at a constant relaxation time, on r²SCAN's bands with spin–orbit coupling", "program": "The DFT code and BoltzTraP2 26.3.1", "known_error": "In our only tests with gaps over 1 eV in r²SCAN, on three oxides and TiCoSb, whose gaps reach 2.2 eV, it fell short of all 14 measured coefficients, typically by a third."}, "notes": ["BoltzTraP2 interpolated the bands from 62 k-points that symmetry leaves distinct, and misses further points near the edges by about 1 meV.", "Each mass is that of one parabolic band with as many holes and the same conductivity or Seebeck coefficient.", "The values without an axis are for grains of all orientations side by side. In so low a symmetry the axes are the conductivity's principal ones, which are found anew at each doping and temperature.", "While one sign of carrier conducts, the coefficient depends on how the relaxation time changes with energy, and not on its length. The second set of values has scattering in proportion to the density of states, which in doped crystals missed measurements by more, nearly always falling short, and sometimes had the wrong sign.", "Doping only moves the Fermi level in the static crystal's bands, which is crude at 10²¹ per cm³. Phonon drag and polarons are left out, and whether the crystal can be so doped or so heated isn't calculated.", "The remaining notes are on the crystal's structure and ground state.", "In our tests on compounds of Rh, Ir, Pd, Pt or Au with oxygen or a halogen, the gap in r²SCAN was typically 30 to 50% narrower than HSE06's, which may itself be too wide."], "caution": "Some of these results are doubtful; see the notes after them.", "values": {"net_doping_per_cm3": [1e+18, 1e+19, 1e+20, 1e+21], "seebeck_coefficient_microvolt_per_K": {"300 K": [814, 616, 417, 215], "600 K": [831, 633, 434, 231], "900 K": [842, 644, 445, 243]}, "seebeck_coefficient_with_scattering_by_density_of_states_microvolt_per_K": {"300 K": [800, 602, 403, 204], "600 K": [829, 630, 432, 230], "900 K": [843, 645, 446, 245]}, "seebeck_coefficient_by_axis_microvolt_per_K": {"best conducting": {"300 K": [814, 616, 417, 215], "600 K": [830, 632, 433, 230], "900 K": [840, 642, 443, 241]}, "second": {"300 K": [827, 629, 430, 234], "600 K": [848, 650, 451, 249], "900 K": [857, 659, 460, 258]}, "third": {"300 K": [792, 594, 395, 193], "600 K": [827, 629, 430, 229], "900 K": [860, 661, 463, 264]}}, "conductivity_over_relaxation_time_1e18_per_ohm_m_s": {"300 K": [0.0026, 0.026, 0.26, 2.5], "600 K": [0.0015, 0.015, 0.15, 1.4], "900 K": [0.001, 0.01, 0.1, 0.97]}, "conductivity_over_relaxation_time_by_axis_1e18_per_ohm_m_s": {"best conducting": {"300 K": [0.0069, 0.069, 0.69, 6.6], "600 K": [0.0041, 0.041, 0.4, 3.8], "900 K": [0.0027, 0.027, 0.27, 2.5]}, "second": {"300 K": [0.00045, 0.0045, 0.045, 0.43], "600 K": [0.0003, 0.003, 0.03, 0.29], "900 K": [0.00022, 0.0022, 0.022, 0.21]}, "third": {"300 K": [0.00041, 0.0041, 0.041, 0.37], "600 K": [0.00022, 0.0022, 0.021, 0.2], "900 K": [0.00015, 0.0015, 0.015, 0.14]}}, "fermi_level_below_the_valence_band_top_eV": {"300 K": [-0.2, -0.14, -0.08, -0.02], "600 K": [-0.44, -0.33, -0.21, -0.08], "900 K": [-0.69, -0.52, -0.34, -0.15]}, "conductivity_mass_in_electron_masses": {"300 K": [11, 11, 11, 11], "600 K": [18, 18, 19, 20], "900 K": [27, 27, 28, 29]}, "seebeck_mass_in_electron_masses": {"300 K": [12, 12, 12, 11], "600 K": [6.8, 6.8, 6.8, 6.3], "900 K": [5.0, 5.0, 4.9, 4.6]}, "highest_power_factor_over_relaxation_time_1e10_W_per_m_K2_s": {"300 K": 11, "600 K": 7.7, "900 K": 5.7}, "doping_at_that_power_factor_per_cm3": {"300 K": 1e+21, "600 K": 1e+21, "900 K": 1e+21}, "seebeck_coefficient_at_that_power_factor_microvolt_per_K": {"300 K": 215, "600 K": 231, "900 K": 243}, "gap_of_these_bands_eV": 2.07}, "structure": {"cell": {"a": 8.902, "b": 12.071, "c": 4.596, "beta": 96.81}, "sites": [["Pd", "4e", 0, 0.2265, 0.25], ["P", "8f", 0.2315, 0.4235, 0.4433], ["O", "8f", 0.1053, 0.107, 0.4964], ["O", "8f", 0.1127, 0.3419, 0.5023], ["O", "8f", 0.1995, 0.4648, 0.1139]], "relaxed_in": "r²SCAN", "starting_structure": "a calculated one from the Alexandria database"}, "ground_state": {"method": "r²SCAN", "program": "dft", "energy_above_hull_meV_per_atom": 29, "magnetic_order": "none"}, "notes_on_the_results": {"notes": ["The holes are so heavy that they may hop rather than move in bands, which the calculation assumes.", "The bands have a gap of 2.07 eV, against a gap of 2.12 eV without spin–orbit coupling.", "Within 0.3 eV of their top, the valence bands have maxima at the zone-boundary point k = (0, 1, 0) (one valley), at the zone-boundary point k = (0.5, 0.5, −0.5) (one valley, 0.03 eV lower) and at the zone-boundary point k = (0, 1, 0.5) (one valley, shared by 2 bands, 0.24 eV lower). Here k is in the reciprocal axes of the conventional cell. Valleys with a barrier of under 15 meV between them count as one.", "The highest power factor is sought among the dopings of 10¹⁷ to 10²¹ per cm³ that give the coefficient the carriers' own sign, and leave the Fermi level within 0.5 eV of the gap. At 300, 600 and 900 K it is still rising at one of those limits.", "The remaining notes are on the crystal's structure and ground state.", "The crystal lies 29 meV per atom above another structure of this formula, a measured one (COD 1530535) in space group Pmna."]}, "run_times": {"this_property": ["r²SCAN+SOC single point with band energies, 2 runs (18 atoms, 45 k-points): 11 s (bands at 54 k-points) and 17 s (bands at 48 k-points) on 16 vCPUs.", "BoltzTraP2, band interpolation and Boltzmann transport (18 atoms, 10 bands, 62 irreducible k-points): 3 s on 4 vCPUs (AMD EPYC).", "BoltzTraP2, band interpolation and search for valleys (18 atoms, 10 bands, 62 irreducible k-points): 2 s on 4 vCPUs (AMD EPYC).", "Together these used 7.8 vCPU-minutes."]}}